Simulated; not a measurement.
{"formula": "Ti5NbRh2", "space_group": "I4/mmm", "property": "Bader charges", "method": {"name": "r²SCAN, with Bader's analysis of the density", "program": "our DFT code", "known_error": "In our tests on over 100 crystals, our DFT code's and VASP's mean charges of an element differed by 0.01 e in the median, and by about 0.3 e at most, in perchlorates, where our DFT code's match a calculation with all the electrons."}, "notes": ["Sites are numbered by element in the order of the structure's list, and are given only where an element's atoms differ by 0.05 e or more.", "A Bader charge is not an oxidation state: in a salt it's usually smaller, and in an alloy it also counts how the atoms share the space.", "Our own script averages the atoms' charges, and gives any maximum of the density on a bond between two like atoms of a non-metal or metalloid to those atoms.", "Electrons between the atoms, as in an electride, count as an atom's unless the density has a maximum there.", "The remaining notes are on the crystal's structure and ground state.", "r²SCAN can give a metal moments that are too large, or that the real one lacks, and can choose the wrong order."], "caution": "The crystal's structure or ground state is in some doubt; see the notes after the results.", "structure": {"cell": {"a": 6.365, "c": 6.21}, "sites": [["Ti", "2a", 0, 0, 0], ["Ti", "8f", 0.25, 0.25, 0.25], ["Nb", "2b", 0, 0, 0.5], ["Rh", "4c", 0, 0.5, 0]], "relaxed_in": "r²SCAN", "starting_structure": "a calculated one from the Alexandria database"}, "values": {"mean_charges_e": {"Ti": 0.94, "Nb": -0.71, "Rh": -2.0}, "charges_of_unlike_sites_e": {"Ti1": 0.58, "Ti2": 1.03}, "mean_basin_volumes_Å3": {"Ti": 11.7, "Nb": 20.6, "Rh": 23.4}}, "ground_state": {"method": "r²SCAN", "program": "our DFT code", "energy_above_hull_meV_per_atom": 68, "magnetic_order": "antiferromagnetic"}, "notes_on_the_results": {"notes": ["The remaining notes are on the crystal's structure and ground state.", "The crystal's relaxation began in space group I4mm with 8 atoms in the primitive cell, and ended within 0.03 Å of the higher symmetry of space group I4/mmm.", "In its magnetic order, a distortion strains the crystal by up to 0.5%, which is averaged out in the structure that is given."]}, "run_times": {"this_property": ["Our DFT code, r²SCAN single point with Bader charges (16 atoms, 360 k-points, spin-polarised): 74 s on 16 vCPUs (AMD EPYC)."]}}